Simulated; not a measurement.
{"formula": "RbLi6TaO6", "space_group": "R-3m", "property": "band gap under pressure", "method": {"name": "r²SCAN, from cells of slightly less and more volume with the shape and atoms relaxed, at 0 K", "program": "dft", "known_error": "In our tests of r²SCAN on nine mostly stiff crystals without moments, the gap's dE/d ln V was on average 1.0 eV from the measured one and its dE/dP 7 meV per GPa, though a soft crystal's error per GPa can be many times that."}, "notes": ["The slopes leave out spin–orbit coupling, which can change them.", "The remaining notes are on the crystal's structure and ground state.", "In a wide-gap oxide of Ti, V, Nb, Ta, Mo or W, the gap in r²SCAN is typically 0 to 15% below the measured edge of absorption, by our tests."], "structure": {"cell": {"a": 8.238, "c": 7.244}, "sites": [["Rb", "3a", 0, 0, 0], ["Li", "18g", 0.3433, 0, 0.5], ["Ta", "3b", 0, 0, 0.5], ["O", "18h", 0.1183, 0.8817, 0.652]], "relaxed_in": "r²SCAN", "starting_structure": "a calculated one, made by putting other elements into a structure from the Materials Project or the Crystallography Open Database and relaxing it with the learned potential PET-OMat"}, "values": {"gap_slope_with_pressure_meV_per_GPa": 20.3, "gap_slope_with_log_volume_eV": -2.08, "least_direct_gap_slope_with_log_volume_eV": -2.19, "hydrostatic_bulk_modulus_GPa": 102}, "ground_state": {"method": "r²SCAN", "program": "dft", "energy_above_hull_meV_per_atom": 0, "band_gap_eV": 4.98, "band_gap_with_spin_orbit_eV": 4.9, "magnetic_order": "none"}, "notes_on_the_results": {"notes": ["With 2% less and more volume (steps of 0.02 in ln V), and the shape and atoms relaxed, the pressure changes by +2.14 and −1.95 GPa, which is a bulk modulus of 102 GPa. Each 1% of volume changes a by 0.34% and c by 0.31%.", "The r²SCAN gap changes by +42 meV when squeezed and by −41 meV when stretched, so dE/d ln V is −2.08 eV and dE/dP is 20.3 meV per GPa.", "The least direct gap changes by +45 meV when squeezed and by −43 meV when stretched, so its dE/d ln V is −2.19 eV and its dE/dP is 21.5 meV per GPa."]}, "run_times": {"this_property": ["r²SCAN relaxation in a fixed cell, 5 runs (14 atoms, 7×7×7 k-mesh): from 6 s (1 step) to 23 s (3 steps) on 16 vCPUs (Intel Xeon), summing to 56 s.", "r²SCAN single point with band energies, 3 runs (14 atoms, 80 k-points, bands at 25 k-points): 10 s each on 4 vCPUs (Intel Xeon), summing to 30 s.", "Together these used 17 vCPU-minutes."]}}